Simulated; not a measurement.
{"formula": "Ti2CuAu2", "space_group": "C2/m", "property": "orbital make-up of the electronic states", "method": {"name": "r²SCAN, with Löwdin's projections of the states", "program": "our DFT code", "known_error": "In our tests on 61 crystals, our DFT code and VASP agreed within 0.05 eV on a centre and 1 point on a share nine times in ten, but another choice of orbitals often changes a share by 10 to 60% of itself, and typically moves a centre by 0.1 eV, or by 0.3 for an early metal's d and 0.7 for a metal's p."}, "notes": ["Our DFT code projects the states on free atoms' orbitals, made orthogonal by Löwdin's method, and our own script averages over energy, so counts and shares are approximate.", "A shell's centre is the mean energy of the middle 80% of its filled states, over all its element's atoms, and its marks are the means around their 10% and 90% points. Its count includes its share of the bonds, so a formally empty shell has one too.", "Energies are from the Fermi level, and states are counted down to −12 eV, or −17 for Ti 3d. A shell may have gaps between its marks, so its centre is a mean and needn't be a level. Weight in a distant band can pull a mark far out, and the centre too.", "Densities of states are of both spins, and are converged to about 5%, except beside narrow peaks and in dips. Those at the Fermi level are averaged over about 0.1 eV, so beside a steep edge they take in its tail.", "The rest of the states lies in shells that aren't named, such as most elements' outer s, or in no orbital, as between the atoms. Most metals' empty p shells aren't projected on, so their neighbours' counts and shares take in part of that weight.", "These states are calculated without spin–orbit coupling, which would split Au 5d.", "The remaining notes are on the crystal's structure and ground state.", "r²SCAN can give a metal moments that are too large, or that the real one lacks, and can choose the wrong order."], "values": {"filled_shells": {"Ti 3d": {"electrons_per_atom": 2.9, "centre_eV": -1.83, "lower_mark_eV": -5.7, "upper_mark_eV": -0.3}, "Cu 3d": {"electrons_per_atom": 9.7, "centre_eV": -3.23, "lower_mark_eV": -4.7, "upper_mark_eV": -2.6}, "Au 5d": {"electrons_per_atom": 9.6, "centre_eV": -5.42, "lower_mark_eV": -6.6, "upper_mark_eV": -3.5}}, "states_at_the_fermi_level_per_eV_per_atom": 0.51, "mean_states_per_eV_per_atom_in_ranges_from_the_fermi_level": {"−1.5 to 0 eV": 0.66, "−0.3 to 0 eV": 0.58, "0 to 0.3 eV": 0.38, "0 to 1.5 eV": 1.02}, "shares_at_the_fermi_level_percent": {"Ti 3d": 75, "Au 5d": 6, "Cu 3d": 2, "the rest": 17}, "states_at_the_fermi_level_per_eV_per_atom_of_its_element": {"Ti 3d": 0.96, "Cu 3d": 0.06, "Au 5d": 0.07}}, "structure": {"cell": {"a": 9.109, "b": 3.11, "c": 11.366, "beta": 99.29}, "sites": [["Ti", "4i", 0.0534, 0, 0.3511], ["Ti", "4i", 0.1479, 0, 0.0642], ["Cu", "4i", 0.2526, 0, 0.7469], ["Au", "4i", 0.3492, 0, 0.4408], ["Au", "4i", 0.4419, 0, 0.1534]], "relaxed_in": "r²SCAN", "starting_structure": "a calculated one from the Alexandria database"}, "ground_state": {"method": "r²SCAN", "program": "our DFT code", "energy_above_hull_meV_per_atom": 44, "magnetic_order": "antiferromagnetic"}, "notes_on_the_results": {"notes": ["Within 1.5 eV of the Fermi level the density of states, per eV and atom and averaged over about 0.1 eV, is highest (1.57) at +1.00 eV. Within 1.5 eV of the Fermi level it is lowest (0.35) at +0.20 eV."]}, "run_times": {"this_property": ["Our DFT code, r²SCAN single point with density of states (20 atoms, 176 k-points, 1,008-point k-mesh for the density of states, spin-polarised): 4.6 min on 16 vCPUs (AMD EPYC)."]}}